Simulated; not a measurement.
{"formula": "YIrAs", "space_group": "I4_1md", "property": "relaxed structure and formation energy", "method": {"name": "r²SCAN", "program": "our DFT code", "known_error": "On compounds other than oxides and halides in our tests, it missed measured formation enthalpies by 0.06 eV per atom and volumes by 1.6% on average. Its competing phases and elements may have used any of our builds. Put on one zero, their energies agreed within 0.13 meV per atom in nine of ten, but about one magnetic run in fifty ended in another state."}, "notes": ["A learned potential took the relaxation's first steps, and DFT finished it. No distortion of lower symmetry was looked for, except any that an order of spins or orbitals brings, so the crystal may be unstable against one.", "The values with spin–orbit coupling rest on a further run, with no atom moved. All the others leave it out. In our tests on six compounds, our DFT code and VASP differed by 0.01 eV per atom on average in the coupling's effect on the formation energy.", "The hull is built from a list of measured and predicted phases of these elements, in the same method. Most of those were relaxed by a learned potential and then loosely by DFT, which in a few left the potential's cell as it was.", "In our tests the cohesive energies of 22 transition metals missed by 0.4 eV per atom on average, and a compound carries its elements' errors in proportion.", "The states at the Fermi level are averaged over about 0.1 eV.", "The formation energy is relative to hcp Y (ferromagnetic in r²SCAN, unlike the real metal; the moments lower that metal by about 40 meV per Y atom), fcc Ir and black As (not its usual form).", "Our list of phases has no other structure of this formula, so none was compared."], "structure": {"cell": {"a": 3.995, "c": 15.093}, "sites": [["Y", "4a", 0, 0, 0], ["Ir", "4a", 0, 0, 0.4195], ["As", "4a", 0, 0, 0.5795]], "relaxed_in": "r²SCAN", "before_relaxation": {"source": "a calculated one from the Alexandria database", "space_group": "I4_1md", "cell": {"a": 4.021, "c": 15.202}, "sites": [["Y", "4a", 0, 0, 0], ["Ir", "4a", 0, 0, 0.4193], ["As", "4a", 0, 0, 0.5794]]}}, "values": {"formation_energy_eV_per_atom": -1.114, "energy_above_hull_meV_per_atom": 97, "cohesive_energy_eV_per_atom": 5.82, "band_gap_eV": 0.0, "states_at_fermi_level_per_eV_per_atom": 0.42, "unenhanced_sommerfeld_coefficient_mJ_per_K2_per_mol_of_atoms": 0.99, "density_g_per_cm3": 9.82, "volume_Å3_per_atom": 20.08, "magnetic_order": "none", "formation_energy_with_spin_orbit_eV_per_atom": -1.103, "band_gap_with_spin_orbit_eV": 0.0, "states_at_fermi_level_with_spin_orbit_per_eV_per_atom": 0.44, "dimensions_of_bonding": 3, "is_polar": true, "nearest_neighbours_Å": {"Ir–As": 2.41, "Y–As": 3.07}, "neighbours": {"Y": "6 As (4 at 3.07 and 2 at 3.26 Å) and 6 Ir (4 at 3.08 and 2 at 3.25 Å) [YAs₆ trigonal prism]", "Ir": "3 As (1 at 2.41 and 2 at 2.42 Å) and 6 Y (4 at 3.08 and 2 at 3.25 Å) [IrAs₃ trigonal plane]", "As": "3 Ir (1 at 2.41 and 2 at 2.42 Å) and 6 Y (4 at 3.07 and 2 at 3.26 Å)"}, "shortest_distances_of_other_pairs_Å": {"Y–Y": 4.0, "Ir–Ir": 4.0}, "lowest_mixture_of_other_formulas": [{"formula": "YAs", "space_group": "Fm-3m", "share_of_atoms": 0.667, "formation_energy_eV_per_atom": -1.816, "structure_is_from": "the Materials Project"}, {"formula": "Ir", "share_of_atoms": 0.333}], "energy_above_that_mixture_meV_per_atom": 97}, "notes_on_the_results": {"notes": ["Through its 6 As, Y shares faces with 2 Y, edges with 6 Y and 6 Ir, and corners with 12 Y (Y–As–Y 134 to 135°) and 6 Ir. Through its 3 As, Ir shares edges with 6 Y, and corners with 6 Y and 6 Ir (Ir–As–Ir 112 to 124°).", "The relaxed crystal is itself among the listed phases, one built by analogy with a form of LaIrAs.", "No lower state came from starting with parallel spins."]}, "run_times": {"relaxation_and_ground_state": ["The learned potential PET-MAD, first guess at the structure, which DFT may not use (6 atoms): 16 s on 4 vCPUs (Intel Xeon).", "Our DFT code, r²SCAN single point, 5 runs (6 atoms): from 5 s (72 k-points, spin-polarised) to 10 s (800 k-points) on 4 vCPUs (AMD EPYC), summing to 33 s.", "Our DFT code, r²SCAN relaxation (6 atoms, 400 k-points, 6 steps): 13 s on 4 vCPUs (AMD EPYC).", "Our DFT code, r²SCAN relaxation (6 atoms, 800 k-points, 4 steps): 14 s on 16 vCPUs (Intel Xeon).", "Our DFT code, r²SCAN single point with band energies (6 atoms, 400 k-points, bands at 172 k-points): 14 s on 4 vCPUs (AMD EPYC).", "Our DFT code, r²SCAN single point with density of states (6 atoms, 144 k-points, 1,152-point k-mesh for the density of states): 14 s on 4 vCPUs (Intel Xeon).", "Our DFT code, r²SCAN+SOC single point with density of states (6 atoms, 144 k-points, 1,152-point k-mesh for the density of states): 9 s on 16 vCPUs (AMD EPYC).", "Together these used 12 vCPU-minutes."]}}